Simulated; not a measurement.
{"formula": "Ba2PtSnO6", "space_group": "R-3m", "property": "Bader charges", "method": {"name": "r²SCAN, with Bader's analysis of the density", "program": "our DFT code", "known_error": "In our tests on over 100 crystals, our DFT code's and VASP's mean charges of an element differed by 0.01 e in the median, and by about 0.3 e at most, in perchlorates, where our DFT code's match a calculation with all the electrons."}, "notes": ["Sites are numbered by element in the order of the structure's list, and are given only where an element's atoms differ by 0.05 e or more.", "A Bader charge is not an oxidation state: in a salt it's usually smaller, and in an alloy it also counts how the atoms share the space.", "Our own script averages the atoms' charges, and gives any maximum of the density on a bond between two like atoms of a non-metal or metalloid to those atoms.", "The values leave out spin–orbit coupling.", "The remaining notes are on the crystal's structure and ground state.", "In our tests on compounds of Rh, Ir, Pd, Pt or Au with oxygen or a halogen, the gap in r²SCAN was typically 30 to 50% narrower than HSE06's, which may itself be too wide."], "structure": {"cell": {"a": 5.838, "c": 29.654}, "sites": [["Ba", "6c", 0, 0, 0.1282], ["Ba", "6c", 0, 0, 0.2862], ["Pt", "3a", 0, 0, 0], ["Pt", "3b", 0, 0, 0.5], ["Sn", "6c", 0, 0, 0.4071], ["O", "18h", 0.1526, 0.8474, 0.4555], ["O", "18h", 0.1606, 0.8394, 0.0402]], "relaxed_in": "r²SCAN", "starting_structure": "a calculated one from the Alexandria database"}, "values": {"mean_charges_e": {"Ba": 1.62, "Pt": 1.57, "Sn": 2.52, "O": -1.22}, "charges_of_unlike_sites_e": {"Pt1": 1.69, "Pt2": 1.44, "O1": -1.19, "O2": -1.26}, "mean_basin_volumes_Å3": {"Ba": 22.9, "Pt": 12.2, "Sn": 9.5, "O": 13.0}}, "ground_state": {"method": "r²SCAN", "program": "our DFT code", "energy_above_hull_meV_per_atom": 64, "magnetic_order": "none"}, "run_times": {"this_property": ["Our DFT code, r²SCAN single point with Bader charges (20 atoms, 196 k-points): 33 s on 4 vCPUs (AMD EPYC)."]}}